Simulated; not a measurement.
{"formula": "Cd7ZnTe8", "space_group": "F-43m", "property": "core-level binding energy in X-ray photoemission", "of": {"line": "Te 3d5/2"}, "method": {"name": "HSE06 without the valence electrons' spin–orbit coupling, with a core electron taken out of one atom in a supercell of 64 atoms, and the valence electrons relaxed (ΔSCF)", "program": "dft", "known_error": "In our tests without moments, this calculation in HSE06 put 15 measured lines of elements past Ti too low by 0.4 to 2.8 eV, so only differences between one element's crystals should be set against measurements."}, "notes": ["The hole leaves the supercell charged. The DFT code adds 0.21 eV for its periodic images, with the electrons' permittivity of 7.6 that it gives in r²SCAN.", "Counted from the valence band's top, an energy tells as much of that top as of the atom's charge, and a spectrum that is counted from the Fermi level would lie higher.", "If the valence band's top is mainly of the p states of Te, spin–orbit coupling would raise it, and the energy with it, by tenths of an eV.", "The sites of Te are numbered as the structure lists them, and a value without a site is the mean over its atoms.", "The energies are the calculation's own, with no measured line to set their scale. In the supercell, the DFT code's search for a lower state of the electrons was off. Satellites, vibrations and surfaces are left out.", "The remaining notes are on the crystal's structure and ground state.", "Without spin–orbit coupling, a narrow gap in r²SCAN+rVV10 of a compound of Sb, Te, Hg or Tl can be too wide as well as too narrow.", "With spin–orbit coupling a gap in r²SCAN+rVV10 is usually too narrow, so it needn't be nearer the real one than the gap without."], "caution": "The crystal's structure or ground state is in some doubt; see the notes after the results.", "structure": {"cell": {"a": 12.924}, "sites": [["Cd", "4a", 0, 0, 0], ["Cd", "24g", 0.0015, 0.25, 0.25], ["Zn", "4b", 0.5, 0.5, 0.5], ["Te", "16e", 0.3804, 0.3804, 0.3804], ["Te", "16e", 0.8749, 0.8749, 0.8749]], "relaxed_in": "r²SCAN+rVV10", "starting_structure": "an ordered model of a disordered alloy, made by putting other elements into a structure from the Materials Project or the Crystallography Open Database and relaxing it with the learned potential PET-OMat"}, "values": {"binding_energy_from_the_valence_band_top_eV": 568.86, "binding_energy_from_the_valence_band_top_by_site_eV": {"Te1": 568.91, "Te2": 568.8}, "counted_from": "the valence band's top"}, "ground_state": {"method": "r²SCAN+rVV10", "program": "dft", "energy_above_hull_meV_per_atom": 7, "magnetic_order": "none"}, "notes_on_the_results": {"notes": ["The same calculation in plain r²SCAN gives a mean of 571.79 eV. Part of that difference is the core's own, and alike in all of the element's crystals.", "The remaining notes are on the crystal's structure and ground state.", "The ground state's band edges weren't searched for again with spin–orbit coupling, so its gap with that may be too wide."]}, "run_times": {"this_property": ["HSE06 single point (16 atoms, 16 k-points): 32 s on 16 vCPUs (AMD EPYC).", "r²SCAN DFPT permittivity and Born charges with their ground state (16 atoms, 4×4×4 k-mesh, 6×6×6 k-mesh for the density and further k-points of its own for the field's response): 65 s on 16 vCPUs (AMD EPYC).", "pydefect, image-charge correction: 2 s on 4 vCPUs (AMD EPYC).", "HSE06 ΔSCF core-level binding energy from a ground state and a spin-polarised core-hole run, 2 runs (64 atoms, 4 k-points): 36 to 38 min each on 32 vCPUs (Intel Xeon).", "r²SCAN+rVV10 single point (16 atoms, 16 k-points): 11 s on 4 vCPUs (AMD EPYC).", "r²SCAN single point (16 atoms, 16 k-points): 7 s on 4 vCPUs (AMD EPYC).", "r²SCAN ΔSCF core-level binding energy from a ground state and a spin-polarised core-hole run, 2 runs (64 atoms, 4 k-points): 1.8 to 2.4 min each on 16 vCPUs (AMD EPYC).", "Together these used 41 vCPU-hours."]}}